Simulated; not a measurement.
{"formula": "AgMgPt2O6", "space_group": "Cmmm", "property": "electronic permittivity and Born charges", "method": {"name": "HSE06 perturbation theory, with the ions held, on the structure from r²SCAN, in its magnetic order", "program": "dft", "known_error": "In our tests of HSE06 on 15 magnetic insulators, beside four in which it gave no value or didn't finish, the electronic permittivity was typically 6% from the measured one, and no crystal's mean error was much over 10%, except in two compounds of Eu, whose values were 20 and 51% too high, but no tested crystal had a moment on a 4d or 5d metal."}, "notes": ["The indices and the reflectance, at normal incidence, hold well below the gap and above the vibrations, and the polarisability is by Clausius and Mossotti's relation. A single permittivity is a mean over directions, and the single index and the reflectance follow from the mean electronic permittivity. The principal indices are listed lowest first, and the birefringence is their spread.", "Tensors have x along a and y in the plane of a and b, and a Born tensor is that of the atom at its site's listed position, with a row for each direction of the field. An element's sites are numbered in the structure's order.", "The structure's stability wasn't tested in HSE06.", "The values leave out spin–orbit coupling.", "The remaining notes are on the crystal's structure and ground state.", "r²SCAN can choose the wrong magnetic order, or give one to a crystal that really has none."], "caution": "Some of these results are doubtful; see the notes after them.", "structure": {"cell": {"a": 7.218, "b": 10.057, "c": 3.171}, "sites": [["Ag", "2a", 0, 0, 0], ["Mg", "2b", 0.5, 0, 0], ["Pt", "4f", 0.25, 0.25, 0.5], ["O", "4j", 0, 0.3477, 0.5], ["O", "8p", 0.2221, 0.1292, 0]], "relaxed_in": "r²SCAN", "starting_structure": "a calculated one, made by putting other elements into a structure from the Materials Project or the Crystallography Open Database and relaxing it with the learned potential PET-OMat"}, "values": {"electronic_permittivity": 7.06, "refractive_index": 2.66, "principal_refractive_indices": [2.602, 2.62, 2.749], "birefringence": 0.147, "reflectance_below_the_gap": 0.205, "electronic_polarisability_Å3_per_formula_unit": 18.4, "electronic_permittivity_tensor": [[7.55, 0, 0], [0, 6.77, 0], [0, 0, 6.87]], "born_charges_e": [{"site": "Ag", "mean": 2.14, "tensor": [[2.78, 0, 0], [0, 3.27, 0], [0, 0, 0.38]]}, {"site": "Mg", "mean": 2.25, "tensor": [[2.01, 0, 0], [0, 2.85, 0], [0, 0, 1.9]]}, {"site": "Pt", "mean": 2.95, "tensor": [[2.24, -1.64, 0], [-1.44, 1.56, 0], [0, 0, 5.06]]}, {"site": "O1", "mean": -1.74, "tensor": [[-3.18, 0, 0], [0, -1.24, 0], [0, 0, -0.82]]}, {"site": "O2", "mean": -1.7, "tensor": [[-0.73, -0.62, 0], [-0.45, -1.69, 0], [0, 0, -2.69]]}]}, "ground_state": {"method": "r²SCAN", "program": "dft", "energy_above_hull_meV_per_atom": 40, "magnetic_order": "antiferromagnetic"}, "notes_on_the_results": {"notes": ["Where the gap without exact exchange is narrow or closed, as it is here, HSE06's electronic permittivity can be far off.", "The remaining notes are on the crystal's structure and ground state.", "Without a U, the gap in r²SCAN of a compound with moments on an open d shell can be several times too narrow."]}, "run_times": {"this_property": ["HSE06 single point (20 atoms, 45 k-points, spin-polarised): 50 s on 16 vCPUs (Intel Xeon).", "HSE06 DFPT permittivity and Born charges with their ground state (20 atoms, 45 k-points, further k-points of its own for the field's response, spin-polarised): 4.5 min on 32 vCPUs (AMD EPYC).", "Together these used 2.6 vCPU-hours."]}}